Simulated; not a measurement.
{"film": "amorphous In–Ga oxide (In:Ga = 1:5)", "defect": "an oxygen vacancy", "method": "Plane-wave PAW DFT in VASP 6.6.1, with the potentials In_d, Ga_d_GW, Zn, O and H, at 450 eV, in a periodic amorphous cell of about 72 metal atoms, made self-consistent at the one k-point (¼, ¼, ¼). Each run begins with a rough one in PBEsol, which in a charged cell gives a BRMIX warning, as it starts from neutral atoms. Every run is a single point at a structure that r²SCAN relaxed in our DFT code, in a cell that a learned potential had quenched. A defect's structure is a minimum from a search about one site. It needn't be the lowest there, nor its charge the stable one. The cell has one defect for about 100 O, and a uniform background cancels any charge. Its O are matched to the perfect film's by the least movement, which also names any vacant site, and a distance from the defect is from the nearest of that site and its H. The O K edge is the absorption of X-rays by one O's 1s electron, in the dipole approximation, as the mean of three polarisations. The cell is made self-consistent, without spin, with a whole 1s electron or half of one taken from that O and from the cell, in the meta-GGA r²SCAN or LAK. With that density held, the empty levels are found at four special k-points. A line's energy is its level, plus the cost in total energy of the whole hole in the same functional, plus one constant for each method, which puts crystalline ZnO's highest peak at 537.6 eV, the median of seven published spectra, which span 1.1 eV. Lines are Gaussians, 1 eV wide at half height, and there are no vibrations or excitations of a second electron. Everything is for 528 to 548 eV. The edge is where the cross-section first reaches 0.25 Mb, the mean energy is weighted by it, and a peak is a maximum that stands out by 3% of the highest. An initial-state shift is the depth of r²SCAN's 1s level with no hole, less the mean in the perfect cell. For that, the levels of the half of the atoms that lie furthest from the defect are aligned with the perfect cell's. The O is the hydroxyl's, or at a vacancy the one within 4 Å whose level the vacancy changes most, up or down. It's compared with the O at the same site of the perfect film. A film's spectrum would be the mean over all its O. In, Ga and Zn count as bonded to O within 2.65, 2.35 and 2.5 Å, and to H within 2.45, 2.2 and 2.25, and H to O within 1.3.", "film's_making": "The film is modelled by 8 cubic, periodic and stoichiometric cells of 180 atoms, with no surface and no hydrogen of their own. A learned potential cooled each from a melt, at 10 K/ps from 1,900 to 700 K, at no pressure. r²SCAN relaxed the cells to zero pressure, though a cube keeps a shear stress of about 1 GPa, and aged them: it put a vacancy (neutral, and +2) or a proton at each O, or a hydride beside each metal atom, relaxed, undid that and relaxed again, and kept any form that was over 0.04 eV lower with no O–O or metal–metal bond. A wider search can still find lower ones. A sputtered or ALD film isn't made so, and its structure may differ.", "known_errors": "At three sites in r²SCAN with a whole hole, a 3×3×3 mesh in place of the four k-points changed the cross-section by 1% on average, and moved the edge and peaks by at most 0.1 eV, though a faint peak can come or go. No larger cell was tried, and no second code has repeated a spectrum.", "lab_check": "Six measured peaks of crystalline β-Ga₂O₃, In₂O₃ and Mg(OH)₂ were compared with our nearest ones. On the scale that we had fixed beforehand, from the highest peaks of ZnO and MgO, r²SCAN's with a whole hole were 1.0 eV off on average, or 30% of the peaks' spacing, which misses our bar of 15%. That matched different peaks of MgO, so after seeing the spectra we set the scale here on ZnO alone. On it the miss is 0.5 eV (15%) with a whole hole in either functional, which is no fresh test. Half a hole does as well on the oxides, but gives no separate first peak in the hydroxide. The heights weren't checked, and we found no measured spectrum of a film like these or of a defect.", "series": "O K edges: oxygen vacancies in amorphous In–Ga oxide (In:Ga = 1:5)", "cell": {"name": "cell 7, site 80", "atoms_with_no_defect": "In12 Ga60 O108", "side_Å": 12.94, "film's_density_g/cm³": 5.5}, "charge": "0", "metals_about_the_vacant_site_in_the_perfect_film": "Ga3", "atoms_within_4_Å_of_the_defect_or_described_below,_by_their_numbers_in_this_cell,_xyz_in_Å": "the vacant site: 0.00 0.00 0.00; Ga 69: -1.67 -0.30 -0.08; O 155: -1.06 0.72 -1.64; Ga 23: 0.06 1.99 -0.85; Ga 17: -0.43 -1.32 1.73; O 136: -0.63 2.53 0.76; O 119: 1.76 1.68 -1.37; O 78: 1.83 2.11 1.13; O 150: -2.77 0.99 0.78; O 171: 1.19 -2.19 1.80; O 135: -0.02 -0.13 3.10; O 105: 0.10 -1.46 -2.80; O 131: -2.71 -1.67 -0.79; O 124: 2.41 -2.16 -0.70; Ga 24: 1.86 -1.64 -2.37; Ga 45: 0.44 2.45 2.41; Ga 21: -0.64 0.16 -3.45; Ga 41: -2.49 2.89 0.64; O 132: 3.60 -0.28 1.43", "about_this_form": ["The film doesn't go back once this defect is undone, so its changes include a lasting rearrangement."], "O": "atom 124", "is": "the most changed O within 4 Å", "neighbours_(and_how_many_O_each_metal_has)": "Ga at 1.83 Å (4 O), Ga at 1.86 Å (4 O), In at 2.27 Å (5 O)", "from_the_defect_Å": 3.31, "in_the_perfect_film": "Ga at 1.80 Å (4 O), Ga at 1.83 Å (4 O), Ga at 2.00 Å (5 O)", "moved_from_there_Å": 0.73, "initial-state_shift_in_r²SCAN_eV": 0.27, "of_which_the_change_from_the_perfect_film_eV": 0.47, "absorption_in_the_perfect_film": {"cross-section_in_Mb_at_every_0.5_eV_from_528_eV": {"r²SCAN, whole hole": "0.00 0.00 0.00 0.00 0.00 0.00 0.01 0.03 0.07 0.14 0.27 0.53 0.81 1.00 0.99 0.90 0.88 0.86 0.82 0.79 0.82 0.83 0.85 0.84 0.78 0.73 0.69 0.61 0.52 0.46 0.40 0.37 0.40 0.41 0.37 0.34 0.34 0.33 0.32 0.31 0.32", "r²SCAN, half a hole": "0.00 0.00 0.00 0.00 0.00 0.00 0.02 0.04 0.07 0.13 0.25 0.41 0.58 0.75 0.86 0.92 0.95 0.94 0.88 0.81 0.80 0.90 1.11 1.15 1.03 0.90 0.86 0.85 0.79 0.66 0.55 0.53 0.52 0.49 0.44 0.42 0.41 0.40 0.38 0.37 0.38", "LAK, whole hole": "0.00 0.00 0.00 0.00 0.00 0.00 0.01 0.03 0.07 0.15 0.29 0.54 0.80 0.97 0.95 0.88 0.92 0.88 0.79 0.74 0.74 0.76 0.80 0.80 0.74 0.68 0.64 0.59 0.52 0.45 0.40 0.39 0.42 0.41 0.37 0.34 0.32 0.32 0.30 0.29 0.30"}, "peaks_in_eV_(and_Mb)": {"r²SCAN, whole hole": "534.7 (1.03), 539.2 (0.85), 544.3 (0.41)", "r²SCAN, half a hole": "536.1 (0.96), 539.3 (1.16)", "LAK, whole hole": "534.7 (0.99), 536.1 (0.93), 539.3 (0.81), 544.1 (0.42)"}, "edge_eV": {"r²SCAN, whole hole": 532.94, "r²SCAN, half a hole": 533.01, "LAK, whole hole": 532.89}, "mean_energy_eV": {"r²SCAN, whole hole": 539.07, "r²SCAN, half a hole": 539.59, "LAK, whole hole": 539.03}}, "absorption_with_the_defect": {"cross-section_in_Mb_at_every_0.5_eV_from_528_eV": {"r²SCAN, whole hole": "0.00 0.00 0.00 0.00 0.00 0.00 0.00 0.02 0.08 0.28 0.64 0.98 1.15 1.12 0.96 0.79 0.77 0.80 0.77 0.74 0.70 0.64 0.61 0.67 0.75 0.69 0.55 0.43 0.34 0.29 0.29 0.30 0.33 0.41 0.44 0.43 0.39 0.34 0.30 0.29 0.31", "r²SCAN, half a hole": "0.00 0.00 0.00 0.00 0.00 0.00 0.01 0.05 0.12 0.24 0.44 0.75 0.97 1.03 1.01 0.97 0.97 0.99 1.00 0.91 0.80 0.76 0.75 0.82 0.92 0.91 0.76 0.58 0.48 0.45 0.40 0.37 0.43 0.47 0.50 0.49 0.45 0.38 0.34 0.34 0.36", "LAK, whole hole": "0.00 0.00 0.00 0.00 0.00 0.00 0.00 0.02 0.09 0.33 0.69 0.99 1.14 1.10 0.92 0.76 0.76 0.76 0.72 0.69 0.63 0.59 0.59 0.65 0.71 0.66 0.54 0.43 0.34 0.29 0.29 0.31 0.35 0.42 0.43 0.41 0.36 0.33 0.30 0.29 0.31"}, "peaks_in_eV_(and_Mb)": {"r²SCAN, whole hole": "534.1 (1.16), 536.4 (0.80), 540.0 (0.75), 545.0 (0.44)", "r²SCAN, half a hole": "534.6 (1.03), 536.8 (1.00), 540.2 (0.94), 545.1 (0.50)", "LAK, whole hole": "534.1 (1.14), 540.0 (0.71), 544.8 (0.43)"}, "edge_eV": {"r²SCAN, whole hole": 532.44, "r²SCAN, half a hole": 532.54, "LAK, whole hole": 532.37}, "mean_energy_eV": {"r²SCAN, whole hole": 538.6, "r²SCAN, half a hole": 538.99, "LAK, whole hole": 538.57}}, "change_from_the_perfect_film_eV": {"edge": {"r²SCAN, whole hole": -0.49, "r²SCAN, half a hole": -0.47, "LAK, whole hole": -0.52}, "mean energy": {"r²SCAN, whole hole": -0.46, "r²SCAN, half a hole": -0.6, "LAK, whole hole": -0.46}}, "run_times": ["r²SCAN ground state, with core levels and field gradients, in VASP, 2 runs (179 to 180 atoms): 568 to 700 s each on 16 vCPUs (AMD EPYC, Intel Xeon).", "r²SCAN single point with a core hole, and its absorption at that density, in VASP, 2 runs (179 to 180 atoms): 2,097 to 2,978 s each on 16 vCPUs (AMD EPYC).", "r²SCAN single point with half a core hole, and its absorption at that density, in VASP, 2 runs (179 to 180 atoms): 5,491 to 6,245 s each on 16 vCPUs (AMD EPYC).", "LAK single point with a core hole, and its absorption at that density, in VASP, 2 runs (179 to 180 atoms): 2,246 to 2,681 s each on 16 vCPUs (AMD EPYC).", "LAK ground state, with core levels and field gradients, in VASP, 2 runs (179 to 180 atoms): 722 to 754 s each on 16 vCPUs (Intel Xeon)."]}